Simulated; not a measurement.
{"formula": "LiAlMo2O8", "space_group": "P-1", "property": "refractive index and optical absorption", "method": {"name": "r²SCAN by independent particles, moved to HSE06's gap, without excitons, local fields, phonons or spin–orbit coupling", "program": "dft", "known_error": "In our tests on 54 crystals with direct gaps over 1.2 eV, it missed the refractive index measured below the gap by 3% on average, while Abbe numbers were about a quarter too high, and absorption near the edge was often only half the measured."}, "notes": ["The onsets share the error of HSE06's gap. In our tests on 35 oxides of early transition metals to which it gave over 4 eV, HSE06's gap was always wider than the measured one, mostly an edge of absorption, by 1.0 eV on average.", "Coordinates of k are in the reciprocal axes of the conventional cell.", "The remaining notes are on the crystal's structure and ground state.", "In a wide-gap oxide of Ti, V, Nb, Ta, Mo or W, the gap in r²SCAN is typically 0 to 15% below the measured edge of absorption, by our tests."], "values": {"refractive_index_at_long_wavelengths": 2.0, "electronic_permittivity": 3.99, "refractive_index_at_589_nm": 2.05, "refractive_index_at_589_nm_by_polarisation": {"at 22° from b": 2.02, "at 36° from a": 2.02, "at 25° from c": 2.1}, "birefringence_at_long_wavelengths": 0.077, "birefringence_at_589_nm": 0.086, "abbe_number": 28, "onset_of_direct_absorption_at_1_per_μm_eV": 5.23, "onset_above_band_gap_eV": 0.08, "onset_of_direct_absorption_at_10_per_μm_eV": 5.33, "direct_absorption_at_589_nm_per_μm": 0, "efficiency_of_an_ideal_solar_cell_0.5_μm_thick_by_direct_absorption_percent": 0.0}, "structure": {"cell": {"a": 6.626, "b": 7.024, "c": 7.184, "alpha": 90.93, "beta": 110.7, "gamma": 105.29}, "sites": [["Li", "2i", 0.2311, 0.0535, 0.2438], ["Al", "2i", 0.4089, 0.5995, 0.8243], ["Mo", "2i", 0.1776, 0.5322, 0.2855], ["Mo", "2i", 0.3328, 0.0771, 0.7893], ["O", "2i", 0.0912, 0.9854, 0.8361], ["O", "2i", 0.1202, 0.5536, 0.8433], ["O", "2i", 0.2514, 0.5396, 0.5477], ["O", "2i", 0.2498, 0.0762, 0.5356], ["O", "2i", 0.281, 0.774, 0.24], ["O", "2i", 0.3136, 0.3681, 0.2207], ["O", "2i", 0.4241, 0.3467, 0.8905], ["O", "2i", 0.4752, 0.8762, 0.8458]], "relaxed_in": "r²SCAN", "starting_structure": "a measured one from the Crystallography Open Database"}, "ground_state": {"method": "r²SCAN", "program": "dft", "energy_above_hull_meV_per_atom": 0, "magnetic_order": "none"}, "notes_on_the_results": {"notes": ["Every transition is moved up by 1.09 eV, which makes the least direct gap 5.23 eV, as in HSE06. The band gap in HSE06 is 5.15 eV, and without phonons nothing is absorbed between the two.", "The transition across r²SCAN's least direct gap, at a point near k = (0.37, 0.22, 0.12), is forbidden or nearly so: its Kane energy 2|p|²/m is under 0.01 eV. The first transition at that point whose mean Kane energy is 1 eV or more lies 0.64 eV higher.", "The polarisations' onsets lie close together: their spread, from where one reaches 1 per μm to where all do, is 0.02 eV.", "Up to 12 eV, the mean ε₂, smoothed, has peaks of 6.9 at 6.0 eV and 4.8 at 10.1 eV."]}, "run_times": {"this_property": ["HSE06 single point with band energies (24 atoms, 18 k-points, bands at 12 k-points): 33 s on 16 vCPUs (AMD EPYC).", "r²SCAN single point with independent-particle optics, 2 runs (24 atoms, 60 k-points): 14 s (1 k-point for the optics, 60 empty bands) and 3.7 min (87 empty bands) on 16 vCPUs (AMD EPYC).", "Together these used 71 vCPU-minutes."]}}